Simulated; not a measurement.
{"material": "PtSe₂ on BiTeI", "family": "stacked monolayers of unlike semiconductors", "design": {"first": "BiTeI", "second": "PtSe2"}, "what": "The band offsets of one monolayer on another. The barrier for an electron is the second sheet's conduction edge less the first's, and for a hole the first's valence edge less the second's. Where a sheet's two faces are of different elements, the one named last faces the other sheet. A polar sheet's free structure may be given either way up. No sheet's stability was tested. Structures are Cartesian, in Å.", "method": "The programs are VASP 6.6.1 (our patched build r9) and our DFT code, both without spin polarisation. Each free sheet is relaxed in r²SCAN+rVV10 in VASP, within its structure type, after a rough relaxation in PBEsol. Its band edges against the vacuum are from HSE06 in VASP, plus a shift by spin–orbit coupling. Its r²SCAN edges, which are given for comparison, are also VASP's, without the coupling. For BiTeI, the spin–orbit shift is the difference between HSE06's bands with and without the coupling, in our DFT code. That sheet's bands are then interpolated onto a finer k-mesh, with the help of r²SCAN's bands with the coupling, also from our DFT code. The rise in the vacuum level across BiTeI is from HSE06 in VASP, plus what the coupling adds to it in our DFT code's HSE06. For PtSe₂, the spin–orbit shift is from r²SCAN in VASP. A slightly strained common cell gives the spacing, the binding and the dipole that joining makes, which is added to the offsets. The stack is relaxed in r²SCAN+rVV10 in VASP, with no dipole correction. Its binding and dipole are from single points in r²SCAN+rVV10 in our DFT code, with a dipole correction and without spin–orbit coupling. The common cell stands for a twisted or incommensurate stack, on which the spacing and binding depend. The sheets' mixing of states and screening of each other are left out, as are excitons, and an alloy is one ordered cell. The check against measurements used only VASP, with spin–orbit shifts from r²SCAN, so the steps in our DFT code are untested against measurement.", "check_against_measurements": {"summary": "No barrier for electrons was scored against a measurement in this family. Five between dichalcogenides of Mo, W or Pt were missed by 0.07 eV on average (Baranowski 2017, Li 2021, Catanzaro 2023, Zhao 2024, Zhang 2025). The one that was found for another sheet, from MoS₂ into BN, is converted from two measurements for holes that disagree (Xing 2020, Huberich 2026), and the calculation is 1.3 eV under their mean. The barrier for holes failed its check, mostly through doubtful measurements that it missed by up to 2.8 eV, as from WSe₂ into SnS₂ (Zribi 2019). It was 0.4 to 0.5 eV too small into BN from three dichalcogenides (Ulstrup 2019, Sushko 2020, Magorrian 2022), and 0.4 too large from MoSe₂ into PbI₂ (Xiao 2020). From WS₂ into GaS it is 0.97 eV, against 0.58 for stoichiometric GaS and 0.92 for a sulphur-poor film (Lu 2021). The least change below is a guess from those misses. No binding energy was checked.", "properties": {"barrier for electrons": {"bar": "unchecked", "least_change_taken_as_resolved": "0.6 eV"}}, "failed": {"barrier for holes": "an error in a change of 1.12 eV, against a bar of 0.35 and 1.07 for predicting no change, mostly through three doubtful measurements among nine"}}, "caution": "Some of these results are doubtful; see the notes after them.", "first": {"name": "BiTeI", "formula": "BiTeI", "structure_type": "octahedra, like CdI₂", "edges_against_the_facing_vacuum_eV": {"r2SCAN": {"valence": -6.195, "conduction": -4.311}, "HSE06": {"valence": -6.44, "conduction": -4.316}, "HSE06_with_spin_orbit_shift": {"valence": -6.296, "conduction": -5.323}}, "edges_in_this_cell's_zone": ["0.24 Å⁻¹ from Γ", "0.07 Å⁻¹ from Γ"], "gap_eV": 0.974, "least_direct_gap_eV": 1.144, "vacuum_rise_from_far_to_facing_side_eV": 0.572, "before_relaxing": {"symbols": ["I", "Bi", "Te"], "cell": [[4.3043, 0.0, 0.0], [-2.15215, 3.727633, 0.0], [0.0, 0.0, 17.378938]], "positions": [[0.0, 2.485089, 7.0], [0.0, 0.0, 8.698362], [2.15215, 1.242544, 10.378938]]}, "relaxed": {"symbols": ["I", "Bi", "Te"], "cell": [[4.355657, 0.0, 0.0], [-2.177829, 3.77211, 0.0], [0.0, 0.0, 17.788384]], "positions": [[-0.0, 2.51474, 7.0], [-0.0, 0.0, 9.077752], [2.177829, 1.25737, 10.788384]]}}, "second": {"name": "PtSe2", "formula": "PtSe2", "structure_type": "octahedra, like CdI₂", "edges_against_the_facing_vacuum_eV": {"r2SCAN": {"valence": -5.928, "conduction": -4.34}, "HSE06": {"valence": -6.099, "conduction": -4.167}, "HSE06_with_spin_orbit_shift": {"valence": -5.895, "conduction": -4.154}}, "edges_in_this_cell's_zone": ["Γ", "0.49 Å⁻¹ from Γ"], "gap_eV": 1.741, "least_direct_gap_eV": 2.075, "vacuum_rise_from_far_to_facing_side_eV": 0.0, "before_relaxing": {"symbols": ["Se", "Pt", "Se"], "cell": [[3.6608, 0.0, 0.0], [-1.8304, 3.170346, 0.0], [0.0, 0.0, 16.888908]], "positions": [[-0.0, 2.113564, 7.0], [0.0, 0.0, 8.444454], [1.8304, 1.056782, 9.888908]]}, "relaxed": {"symbols": ["Se", "Pt", "Se"], "cell": [[3.688999, 0.0, 0.0], [-1.844499, 3.194767, 0.0], [0.0, 0.0, 16.65252]], "positions": [[-0.0, 2.129845, 7.0], [-0.0, 0.0, 8.32626], [1.844499, 1.064922, 9.65252]]}}, "alignment": "type II, with electrons in BiTeI and holes in PtSe₂, 0.51 eV apart", "barriers_from_first_into_second_eV": {"electron": 1.231, "hole": -0.464}, "stack": {"principal_strains": [[-0.011, -0.011], [0.0113, 0.0113]], "spacing_A": 3.57, "rigid_binding_meV_per_A2": 12.41, "rise_of_second_sheet_by_the_dipole_eV": 0.062, "before_relaxing": {"symbols": ["I", "Bi", "Te", "I", "Bi", "Te", "I", "Bi", "Te", "Se", "Pt", "Se", "Se", "Pt", "Se", "Se", "Pt", "Se", "Se", "Pt", "Se"], "cell": [[7.461571, 0.0, 0.0], [3.730785, 6.461911, 0.0], [0.0, 0.0, 23.914904]], "positions": [[6.217976, 2.153971, 10.788384], [7.461571, 4.307941, 8.710632], [4.97438, 4.307941, 7.0], [2.48719, 0.0, 10.788384], [3.730786, 2.15397, 8.710632], [1.243595, 2.153971, 7.0], [2.48719, 4.307941, 10.788384], [0.0, 0.0, 8.710632], [4.97438, 0.0, 7.0], [4.040786, 2.323971, 16.914904], [2.175393, 3.400956, 15.588644], [2.175393, 1.246986, 14.262384], [7.771572, 2.323971, 16.914904], [5.906178, 3.400956, 15.588644], [5.906178, 1.246986, 14.262384], [5.906179, 5.554926, 16.914904], [0.31, 0.17, 15.588644], [4.040785, 4.477942, 14.262384], [9.636964, 5.554926, 16.914904], [4.040786, 0.17, 15.588644], [7.771571, 4.477942, 14.262384]]}, "relaxed": {"symbols": ["I", "Bi", "Te", "I", "Bi", "Te", "I", "Bi", "Te", "Se", "Pt", "Se", "Se", "Pt", "Se", "Se", "Pt", "Se", "Se", "Pt", "Se"], "cell": [[7.461571, 0.0, 0.0], [3.730785, 6.461911, 0.0], [0.0, 0.0, 24.012215]], "positions": [[6.222645, 2.167547, 10.829452], [7.460612, 4.307493, 8.739825], [4.971539, 4.30787, 7.0], [2.491101, -0.011532, 10.838627], [3.731087, 2.15477, 8.729965], [8.706187, 2.151221, 7.000116], [9.940832, 4.306369, 10.842883], [0.000528, -0.000588, 8.728227], [4.976557, 0.002992, 7.000048], [4.039375, 2.32426, 17.011572], [2.175648, 3.404321, 15.708812], [2.174203, 1.255965, 14.40907], [7.773727, 2.324713, 17.011696], [5.907479, 3.399131, 15.708801], [5.903305, 1.23895, 14.414815], [5.90488, 5.551974, 17.012215], [0.311408, 0.169563, 15.710653], [4.046986, 4.477391, 14.405076], [9.635727, 5.557493, 17.011999], [4.038134, 0.168711, 15.709872], [7.770036, 4.476682, 14.399766]]}}, "notes_on_the_results": {"warnings": ["One barrier is too near zero for this method to settle the type of alignment."]}, "run_times": ["HSE06 bands of a free sheet in our DFT code, on 12×12 k-points (3 atoms): 35 s on 16 vCPUs (Intel Xeon).", "HSE06 bands of a free sheet with spin–orbit coupling in our DFT code, on 12×12 k-points (3 atoms): 598 s on 16 vCPUs (Intel Xeon).", "r²SCAN bands of a free sheet with spin–orbit coupling in our DFT code, on 24×24 k-points (3 atoms): 79 s on 16 vCPUs (Intel Xeon).", "single point in r²SCAN+rVV10, in our DFT code, 3 runs (9 to 21 atoms): 11 to 29 s each on 8 vCPUs (AMD EPYC)."]}